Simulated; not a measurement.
{"formula": "Ag2GeTe2Se", "space_group": "Cmc2_1", "property": "quasiparticle band gap", "method": {"name": "G₀W₀ from HSE06 with the DFT code's correction for the incomplete basis, without phonons or spin–orbit coupling", "program": "The DFT code, with the basis correction from", "known_error": "In our tests on 27 compounds of Ag, G₀W₀ from HSE06 with the basis correction and the self-energy's diagonal alone missed 14 measured band gaps by 0.3 eV on average (by 11% in the median) and by 0.8 at worst, and was too wide in 13 and too narrow in 1. It lay from 0.01 eV above to 1.25 eV above the 13 measured optical gaps, which excitons can lower, and differed from them by 20% in the median. Spin–orbit coupling was included in 1 of those tests."}, "notes": ["Spin–orbit coupling on Te can narrow the gap by tenths of an eV or more where its p or d states form a band edge, above all a degenerate one.", "Coordinates of k are in the reciprocal axes of the conventional cell."], "caution": "Some of these results are doubtful; see the notes after them.", "values": {"band_gap_eV": 0.87, "gap_type": "indirect", "valence_top_at": "near k = (1, 0.2, 0)", "conduction_bottom_at": "Γ", "least_direct_gap_eV": 0.98, "least_direct_gap_at": "Γ", "numerical_error_eV": 0.25, "quasiparticle_weight_at_valence_top": 0.75, "quasiparticle_weight_at_conduction_bottom": 0.76, "gap_between_the_same_states_in_HSE06_eV": 0.6, "gap_between_the_same_states_with_bare_exchange_eV": 5.5, "band_gap_with_spin_orbit_eV": null}, "structure": {"cell": {"a": 13.163, "b": 7.478, "c": 7.023}, "sites": [["Ag", "8b", 0.1513, 0.165, 0], ["Ge", "4a", 0, 0.3503, 0.4902], ["Te", "8b", 0.1616, 0.1884, 0.3897], ["Se", "4a", 0, 0.3504, 0.851]], "relaxed_in": "r²SCAN+rVV10", "starting_structure": "a calculated one from the Alexandria database"}, "ground_state": {"method": "r²SCAN+rVV10", "program": "dft", "energy_above_hull_meV_per_atom": 44, "band_gap_eV": 0.18, "band_gap_with_spin_orbit_eV": 0.16, "magnetic_order": "none"}, "notes_on_the_results": {"notes": ["On 27 k-points, with the screening and the empty bands cut off at 100 eV, G₀W₀'s gap is an unconverged 0.71 eV between the final edge states. Extrapolating the mesh, from 8 and 27 points, changes that by +0.05 eV. The DFT code's own correction for the incomplete basis, taken from two further runs on that finer mesh, one without it and one with it and with the program's own choice of bands and screening cutoff, changes it by +0.10 eV. An edge lies between the mesh's points, where the correction is interpolated. The numerical error is about ±0.25 eV, mostly from the basis. The basis's share of that error isn't measured for this crystal, but is taken as 40% of the correction, and at least 0.25 eV.", "The compact d levels of Ag converge very slowly with the basis in GW, so where they form a band edge, the gap rests on the DFT code's correction for that basis, and may be off by a few tenths of an eV.", "The gap with spin–orbit coupling isn't given as a value. The coupling leaves r²SCAN with a least direct gap of 0.25 eV, too narrow to rule out an inversion of the bands. Adding its shifts all the same would leave 0.84 eV, which may be far out. If the bands are inverted, the shifts go to the wrong states, and that figure is too wide by about twice r²SCAN's inverted gap.", "As is usual, this G₀W₀ takes only the self-energy's diagonal, and linearises the quasiparticle equation. The weights Z are from the runs without the basis correction.", "The DFT code gives the quasiparticle levels and their correction for the basis, and our own scripts extrapolate them in k-points and interpolate them onto a denser mesh of k-points."]}, "run_times": {"this_property": ["G₀W₀@HSE06 quasiparticle energies with their ground state (12 atoms, 2×2×2 k-mesh, 885 bands, 100 eV screening cutoff): 1.9 min on 4 vCPUs (AMD EPYC).", "G₀W₀@HSE06 quasiparticle energies with their ground state (12 atoms, 3×3×3 k-mesh, 885 bands, 100 eV screening cutoff): 51 s on 60 vCPUs (Intel Xeon).", "r²SCAN+rVV10 single point with band energies (12 atoms, 72 k-points, bands at 7 k-points): 14 s on 4 vCPUs (AMD EPYC 9R45).", "G₀W₀@HSE06 quasiparticle energies without the basis correction, with their ground state (12 atoms, 3×3×3 k-mesh, 885 bands, 100 eV screening cutoff): 4.4 min on 4 vCPUs (Intel Xeon).", "G₀W₀@HSE06 quasiparticle energies with the basis correction, with their ground state (12 atoms, 3×3×3 k-mesh, 547 bands, 100 eV screening cutoff): 3.9 min on 4 vCPUs (Intel Xeon).", "r²SCAN single point, 2 runs (12 atoms): 14 s (36 k-points) and 27 s (120 k-points) on 4 vCPUs (AMD EPYC).", "r²SCAN single point with band energies (12 atoms, 72 k-points, bands at 85 k-points): 16 s on 16 vCPUs (AMD EPYC).", "r²SCAN single point with band energies, 3 runs (12 atoms): from 22 s (72 k-points, bands at 12 k-points) to 34 s (48 k-points, bands at 9 k-points) on 4 vCPUs, summing to 81 s.", "r²SCAN+SOC single point with band energies (12 atoms, 48 k-points, with a search for the band edges over many further k-points): 4 s on one H100 GPU.", "r²SCAN+SOC single point with band energies (12 atoms, 48 k-points, bands at 9 k-points): 37 s on 16 vCPUs (AMD EPYC).", "r²SCAN+rVV10 single point with band energies (12 atoms, 72 k-points, bands at 3 k-points): 12 s on 4 vCPUs (AMD EPYC 9R45).", "Together these used 1.9 vCPU-hours and 4 s of an H100."]}}